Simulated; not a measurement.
{"formula": "SrMgRh", "space_group": "P4/nmm", "property": "relaxed structure and formation energy", "method": {"name": "r²SCAN", "program": "dft", "known_error": "On alloys and other crystals with few anions or none in our tests, it missed measured formation enthalpies by 0.05 eV per atom and volumes by 1.5% on average. Its competing phases and elements may have used any of our builds. Put on one zero, their energies agreed within 0.13 meV per atom in nine of ten, but about one magnetic run in fifty ended in another state."}, "notes": ["A learned potential took the relaxation's first steps, and DFT finished it. No distortion of lower symmetry was looked for, except any that an order of spins or orbitals brings, so the crystal may be unstable against one.", "The hull is built from a list of measured and predicted phases of these elements, in the same method. Most of those were relaxed by a learned potential and then loosely by DFT, which in a few left the potential's cell as it was.", "In our tests the cohesive energies of 22 transition metals missed by 0.4 eV per atom on average, and a compound carries its elements' errors in proportion.", "The states at the Fermi level are averaged over about 0.1 eV.", "The formation energy is relative to fcc Sr (ferromagnetic in r²SCAN, unlike the real metal; the moments lower that metal by about 8 meV per Sr atom), hcp Mg and fcc Rh.", "Our list of phases has no other structure of this formula, so none was compared."], "structure": {"origin_choice": 2, "cell": {"a": 4.268, "c": 7.885}, "sites": [["Sr", "2c", 0.25, 0.25, 0.3409], ["Mg", "2a", 0.75, 0.25, 0], ["Rh", "2c", 0.25, 0.25, 0.789]], "relaxed_in": "r²SCAN", "before_relaxation": {"source": "a calculated one from the Alexandria database", "space_group": "P4/nmm", "origin_choice": 2, "cell": {"a": 4.308, "c": 7.843}, "sites": [["Sr", "2c", 0.25, 0.25, 0.3433], ["Mg", "2a", 0.75, 0.25, 0], ["Rh", "2c", 0.25, 0.25, 0.7867]]}}, "values": {"formation_energy_eV_per_atom": -0.308, "energy_above_hull_meV_per_atom": 30, "cohesive_energy_eV_per_atom": 3.29, "band_gap_eV": 0.0, "states_at_fermi_level_per_eV_per_atom": 0.6, "unenhanced_sommerfeld_coefficient_mJ_per_K2_per_mol_of_atoms": 1.42, "density_g_per_cm3": 4.97, "volume_Å3_per_atom": 23.93, "magnetic_order": "none", "dimensions_of_bonding": 3, "is_polar": false, "nearest_neighbours_Å": {"Mg–Rh": 2.71, "Sr–Rh": 3.19}, "neighbours": {"Sr": "5 Rh (4 at 3.19 and 1 at 3.53 Å), 4 Mg at 3.43 Å and 4 Sr at 3.92 Å", "Mg": "4 Rh at 2.71 Å, 4 Mg at 3.02 Å and 4 Sr at 3.43 Å [distorted cuboctahedron]", "Rh": "4 Mg at 2.71 Å and 5 Sr (4 at 3.19 and 1 at 3.53 Å)"}, "lowest_mixture_of_other_formulas": [{"formula": "Sr6Rh", "space_group": "Pnma", "share_of_atoms": 0.389, "formation_energy_eV_per_atom": -0.149, "structure_is_from": "Alexandria"}, {"formula": "MgRh", "space_group": "Pm-3m", "share_of_atoms": 0.333, "formation_energy_eV_per_atom": -0.467, "structure_is_from": "the Materials Project"}, {"formula": "Mg3Rh2", "space_group": "I4/mmm", "share_of_atoms": 0.278, "formation_energy_eV_per_atom": -0.446, "structure_is_by_analogy": true}], "energy_above_that_mixture_meV_per_atom": 30}, "notes_on_the_results": {"notes": ["The relaxed crystal is itself among the listed phases, one from Alexandria.", "No lower state came from starting with parallel or opposed spins."]}, "run_times": {"relaxation_and_ground_state": ["The learned potential PET-MAD, first guess at the structure, which DFT may not use (6 atoms): 15 s on 4 vCPUs (AMD EPYC).", "r²SCAN single point, 11 runs: from 8 s (6 atoms, 256 k-points, light settings) to 26 s (12 atoms, 128 k-points, spin-polarised, light settings) on 4 vCPUs (AMD EPYC), summing to 2.5 min.", "r²SCAN single point (12 atoms, 108 k-points, spin-polarised, light settings): 10 s on 16 vCPUs (AMD EPYC).", "r²SCAN relaxation (6 atoms, 294 k-points, 5 steps): 22 s on 4 vCPUs (AMD EPYC).", "r²SCAN single point with band energies (6 atoms, 294 k-points, bands at 160 k-points): 14 s on 4 vCPUs (AMD EPYC).", "Together these used 16 vCPU-minutes."]}}